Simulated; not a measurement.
{"formula": "TiO(SO4)", "space_group": "Pnma", "property": "relaxed structure and formation energy", "method": {"name": "r²SCAN", "program": "dft", "known_error": "On oxides and halides in our tests, it missed measured formation enthalpies by 0.07 eV per atom and volumes by 1% on average. Its competing phases and elements may have used one too. Put on one zero, their energies agreed within 0.13 meV per atom in nine of ten, but about one magnetic run in fifty ended in another state."}, "notes": ["A learned potential took the relaxation's first steps, and DFT finished it. No distortion of lower symmetry was looked for, except any that an order of spins or orbitals brings, so the crystal may be unstable against one.", "The hull is built from a list of measured and predicted phases of these elements, in the same method. Most of those were relaxed by a learned potential and then loosely by DFT, which in a few left the potential's cell as it was.", "In our tests the cohesive energies of 22 transition metals missed by 0.4 eV per atom on average, and a compound carries its elements' errors in proportion.", "A label such as O1 counts that element's sites, in the structure's order.", "A real form can lie above another if it is made at high pressure or temperature. DFT can also misrank two forms, as r²SCAN puts rutile above anatase, and hcp Co above bcc.", "The gap in r²SCAN is typically 20 to 30% too narrow, by our tests."], "caution": "Some of these results are doubtful; see the notes after them.", "values": {"formation_energy_eV_per_atom": -2.214, "energy_above_hull_meV_per_atom": 6, "cohesive_energy_eV_per_atom": 5.33, "band_gap_eV": 2.6, "gap_is_direct": true, "least_direct_gap_eV": 2.6, "density_g_per_cm3": 2.76, "volume_Å3_per_atom": 13.73, "magnetic_order": "none", "dimensions_of_bonding": 3, "is_polar": false, "nearest_neighbours_Å": {"S–O": 1.46, "Ti–O": 1.78}, "neighbours": {"Ti": "6 O at 1.78 to 2.11 Å [TiO₆ octahedron, uneven bonds, angles 84 to 95°]", "S": "4 O (2 at 1.46 and 2 at 1.48 Å)", "O1": "2 Ti at 1.78 Å (180° apart)", "O2": "1 S at 1.48 Å and 1 Ti at 1.97 Å (S–O–Ti 164°)", "O3": "1 S at 1.48 Å and 1 Ti at 1.99 Å (S–O–Ti 153°)", "O4": "1 S at 1.46 Å and 1 Ti at 2.11 Å (S–O–Ti 165°)"}, "shortest_distances_of_other_pairs_Å": {"Ti–Ti": 3.56}, "lowest_mixture_of_other_formulas": [{"formula": "Ti(SO4)2", "space_group": "P-3", "share_of_atoms": 0.786, "formation_energy_eV_per_atom": -1.873, "structure_is_from": "our own calculations"}, {"formula": "TiO2", "space_group": "I4_1/amd", "share_of_atoms": 0.214, "formation_energy_eV_per_atom": -3.326, "structure_is_from": "the Materials Project"}], "energy_above_that_mixture_meV_per_atom": -30}, "measured": ["Measured at 298 K: a = 10.953 Å, b = 5.152 Å and c = 6.426 Å (Acta Chemica Scandinavica, 1996; COD 1557460). The relaxed volume is 6.0% larger. In the measured cell, the relaxed fractional coordinates put every atom within 0.11 Å of its measured place.", "Measured on TiOSO4 (orthorhombic, Pmn21): density 2.96 g/cm³.", "Measured on TiOSO4 (phase not stated): density 2.96 g/cm³.", "Measured on TiOSO4 (phase not stated): formation enthalpy -1637 kJ/mol, or -2.4238 eV/atom (298 K).", "Measured on TiOSO4 (phase not stated): formation enthalpy -1637 kJ/mol (298 K).", "Measured: volume 12.95 Å³/atom (298 K, diffraction)."], "structure": {"cell": {"a": 11.115, "b": 5.254, "c": 6.585}, "sites": [["Ti", "4c", 0.0563, 0.25, 0.1564], ["S", "4c", 0.3449, 0.25, 0.9768], ["O", "4a", 0, 0, 0], ["O", "4c", 0.2146, 0.25, 0.0205], ["O", "4c", 0.4081, 0.25, 0.1741], ["O", "8d", 0.1257, 0.5189, 0.3641]], "relaxed_in": "r²SCAN", "before_relaxation": {"source": "a measured one from the Crystallography Open Database", "space_group": "Pnma", "cell": {"a": 10.953, "b": 5.152, "c": 6.426}, "sites": [["Ti", "4c", 0.0593, 0.25, 0.1636], ["S", "4c", 0.3435, 0.25, 0.9778], ["O", "4a", 0, 0, 0], ["O", "4c", 0.2097, 0.25, 0.024], ["O", "4c", 0.4108, 0.25, 0.1709], ["O", "8d", 0.1338, 0.508, 0.3621]]}}, "notes_on_the_results": {"notes": ["Its volume ends 6% larger than in the measured structure from which it began, which is beyond the usual error.", "Through its 6 O, Ti shares corners with 2 Ti (Ti–O–Ti 180°) and 4 S. Through its 4 O, S shares corners with 4 Ti.", "The formation energy is relative to ω-Ti (lower in r²SCAN than its usual form), orthorhombic S₈ and O₂ molecules.", "The crystal lies 6 meV per atom above another structure of this formula, one from the Materials Project in space group C2/c. That structure has a formation energy of −2.221 eV per atom and 12.0 Å³ per atom, and is listed with 28 atoms in its primitive cell. On its own mesh of k-points, that structure's gap is 3.1 eV in r²SCAN. The Materials Project or the COD lists a sample in that space group.", "The TiO₂ in the mixture lies 14 meV per atom below its usual form, which is in space group P4_2/mnm (COD 9001681).", "The relaxed crystal is itself among the listed phases, one from the Materials Project, and the Materials Project or the COD lists a sample in its space group.", "No moments survive from a start with parallel spins.", "The band gap is direct, at Γ."]}, "run_times": {"relaxation_and_ground_state": ["r²SCAN single point (28 atoms, 24 k-points, spin-polarised): 19 s on 4 vCPUs (AMD EPYC).", "r²SCAN single point (28 atoms, 108 k-points): 10 s on 16 vCPUs (AMD EPYC).", "r²SCAN relaxation (28 atoms, 24 k-points, 7 steps): 7 s on 16 vCPUs (AMD EPYC).", "r²SCAN single point with band energies (28 atoms, 24 k-points, bands at 54 k-points): 8 s on 16 vCPUs (AMD EPYC).", "r²SCAN single point with band energies (28 atoms, 24 k-points, bands at 15 k-points): 15 s on 4 vCPUs (AMD EPYC).", "Together these used 8.9 vCPU-minutes."]}}